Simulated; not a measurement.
{"formula": "Ba2Pd3Sn4Ge", "space_group": "P-4m2", "property": "plasma frequency and Fermi velocity", "method": {"name": "r²SCAN", "program": "The DFT code and BoltzTraP2 26.3.1", "known_error": "In our tests on 28 metals, its plasma frequencies missed the measured ones by 13% in the median and were mostly too high, most of all in the magnets Fe and FeSn, at 1.7 and 2.6 times the measured."}, "notes": ["BoltzTraP2 interpolated the bands from 216 irreducible k-points. The sums over the Fermi surface are at 300 K, without spin–orbit coupling. The plasma frequency is Drude's, unscreened. All electrons are taken to have one mean free path λ, which isn't calculated. Correlations that make electrons heavier are left out."], "structure": {"cell": {"a": 4.769, "c": 10.984}, "sites": [["Ba", "2g", 0, 0.5, 0.2467], ["Pd", "1a", 0, 0, 0], ["Pd", "2g", 0, 0.5, 0.6226], ["Sn", "1c", 0.5, 0.5, 0.5], ["Sn", "1d", 0, 0, 0.5], ["Sn", "2g", 0, 0.5, 0.8683], ["Ge", "1b", 0.5, 0.5, 0]], "relaxed_in": "r²SCAN", "starting_structure": "a calculated one from the Alexandria database"}, "values": {"plasma_frequency_eV": 3.72, "rms_fermi_velocity_1e5_m_per_s": 5.28, "resistivity_times_mean_free_path_1e-16_ohm_m2": 20.5, "lowest_plasma_frequency_eV": 1.73, "highest_plasma_frequency_eV": 4.39, "resistivity_times_mean_free_path_along_best_axis_1e-16_ohm_m2": 15.1, "resistivity_times_mean_free_path_along_worst_axis_1e-16_ohm_m2": 71.8}, "ground_state": {"method": "r²SCAN", "program": "dft", "energy_above_hull_meV_per_atom": 43, "magnetic_order": "none"}, "notes_on_the_results": {"notes": ["The plasma frequency is 4.39 eV in the ab plane and 1.73 along c, with a root mean square of 3.72. On their own k-mesh, these sums have 0.48 states per eV and atom at the Fermi level.", "The resistivity times λ is 15.1 × 10⁻¹⁶ Ω m² in the ab plane and 71.8 along c, with a harmonic mean of 20.5."]}, "run_times": {"this_property": ["r²SCAN single point with band energies (10 atoms, 192 k-points, bands at 40 k-points): 25 s on 4 vCPUs (AMD EPYC).", "r²SCAN single point with band energies, 4 runs (10 atoms, 192 k-points): from 15 s (bands at 92 k-points) to 36 s (bands at 320 k-points) on 16 vCPUs (AMD EPYC), summing to 1.7 min.", "BoltzTraP2, band interpolation and Boltzmann transport, 3 runs (10 atoms, 5 bands): from 3 s (40 irreducible k-points) to 3 s (216 irreducible k-points) on 4 vCPUs (AMD EPYC), summing to 9 s.", "Together these used 29 vCPU-minutes."]}}